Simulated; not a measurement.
{"formula": "Cs3CeF6", "space_group": "Fm-3m", "property": "magnetic ground state among collinear orders", "method": {"name": "r²SCAN+U (U = 1 eV on Ce)", "program": "dft", "known_error": "On oxides and halides of Ce and uranium we have tested it on only two measured magnets, which are too few to give its error."}, "notes": ["The moments are spins alone, and a site's is that within a sphere whose radius is about 0.4 of its atom's shortest bond.", "A real form can lie above another if it is made at high pressure or temperature. DFT can also misrank two forms, as r²SCAN puts rutile above anatase, and hcp Co above bcc.", "The electrons with a U may settle in several states, and this is the lowest that a search found in this cell. The moment on Ce is the spin alone, without the orbital moment, which opposes the spin and is usually larger.", "In our tests on UO₂, CeO₂ and CeF₃, the gap in r²SCAN+U was about 1 to 3 eV too narrow (against the measured gaps in Chen and Kaltsoyannis, J. Phys. Chem. C 126, 11426, 2022; Lukens et al., Chemical Science, 2023; and Itoh et al., Journal of Luminescence, 2009)."], "caution": "Some of these results are doubtful; see the notes after them.", "values": {"magnetic_order": "ferromagnetic", "kind_of_order_is_decided_in_this_method": false, "net_moment_μB_per_formula_unit": 1.0, "magnetisation_T": 0.044, "site_moments_μB": {"Ce": 0.93}, "list_of_orders": [{"order": "parallel spins", "energy_meV_per_magnetic_atom": 0}, {"order": "spins opposed in 2/3 of the Ce–Ce pairs at 7.20 Å", "energy_meV_per_magnetic_atom": 0.0}, {"order": "spins opposed in half of the Ce–Ce pairs at 7.20 Å", "energy_meV_per_magnetic_atom": 0.1}, {"order": "no moments", "energy_meV_per_magnetic_atom": 960}]}, "structure": {"cell": {"a": 10.177}, "sites": [["Cs", "4a", 0, 0, 0], ["Cs", "8c", 0.25, 0.25, 0.25], ["Ce", "4b", 0.5, 0.5, 0.5], ["F", "24e", 0.2755, 0, 0]], "relaxed_in": "r²SCAN+U (U = 1 eV on Ce)", "starting_structure": "a calculated one from the Materials Project"}, "ground_state": {"method": "r²SCAN+U", "program": "dft", "energy_above_hull_meV_per_atom": 65}, "notes_on_the_results": {"notes": ["By their coarse meshes of k-points, the list's energies can be several meV off.", "Another structure of this formula, one built by analogy with a form of Cs₃LaBr₆, in space group P2_1/c, lies 55 meV per atom below the crystal.", "The magnetic order is undecided, since the lowest states are too close to rank with confidence. One of them has opposed spins and no net moment, and the values are for another. The spins lie 7.2 Å or more apart and hardly couple, so they would be paramagnetic at all but the lowest temperatures.", "This is the lowest state found from four collinear starts. The list's distances and energies, per Ce, are from rougher runs with fewer k-points, on the structure relaxed from parallel spins. With the full k-points, and relaxed only where that promised a gain, the best other state lies within 0.1 meV per Ce of it. In the list, the state at +960 is a metal."]}}